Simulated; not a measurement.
{"formula": "MgRhPdZn", "space_group": "F-43m", "property": "Bader charges", "method": {"name": "r²SCAN, with Bader's analysis of the density", "program": "our DFT code", "known_error": "In our tests on over 100 crystals, our DFT code's and VASP's mean charges of an element differed by 0.01 e in the median, and by about 0.3 e at most, in perchlorates, where our DFT code's match a calculation with all the electrons."}, "notes": ["A Bader charge is not an oxidation state: in a salt it's usually smaller, and in an alloy it also counts how the atoms share the space.", "Our own script averages the atoms' charges, and gives any maximum of the density on a bond between two like atoms of a non-metal or metalloid to those atoms.", "Electrons between the atoms, as in an electride, count as an atom's unless the density has a maximum there."], "structure": {"cell": {"a": 6.101}, "sites": [["Mg", "4a", 0, 0, 0], ["Rh", "4c", 0.25, 0.25, 0.25], ["Pd", "4d", 0.75, 0.75, 0.75], ["Zn", "4b", 0.5, 0.5, 0.5]], "relaxed_in": "r²SCAN", "starting_structure": "a calculated one from the Open Quantum Materials Database"}, "values": {"mean_charges_e": {"Mg": 1.6, "Rh": -1.0, "Pd": -0.91, "Zn": 0.32}, "mean_basin_volumes_Å3": {"Mg": 5.0, "Rh": 20.2, "Pd": 19.6, "Zn": 11.9}}, "ground_state": {"method": "r²SCAN", "program": "our DFT code", "energy_above_hull_meV_per_atom": 1, "magnetic_order": "none"}, "run_times": {"this_property": ["Our DFT code, r²SCAN single point with Bader charges (4 atoms, 16×16×16 k-mesh): 12 s on 4 vCPUs (AMD EPYC)."]}}